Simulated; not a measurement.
{"material": "amorphous Ga₀.₅Si₀.₅O₁.₀₇N₀.₄₆ on monolayer MoS₂", "family": "amorphous insulators on monolayer channels", "design": {"channel": "MoS2", "host": "Si", "guest": "Ga", "share": 0.5, "nitrogen": 0.3}, "what": "one cell of amorphous Ga₀.₅Si₀.₅O₁.₀₇N₀.₄₆", "formula": "Ga25N23O53Si25", "method": "Quenched from the melt with the learned potential PET-MAD, which also gave the vibrations, and relaxed with its cell in r²SCAN (our DFT code). The gap with vibrations is from one snapshot, so its difference from the gap at rest is noisy. A gap is at Γ. It passes over one filled level for every 20 anions, and up to as many empty ones that are spread over fewer than ten atoms. The optical permittivity is from r²SCAN in VASP.", "check_against_measurements": {"summary": "This method failed its check, against 20 barriers for holes by photoemission on MoS₂ and WS₂ of one or more layers. A change of insulator was 1.31 eV off (root mean square), where 0.5 was allowed and predicting no change gives 1.28. The values were 1.0 eV off, and the worst, one each of TiO₂ and ZnO, 2.5 eV. Three changes of channel on silica were 0.95 eV off, against 0.57. Six conduction edges by internal photoemission were from 0.4 eV too low to 1.4 eV too high. These figures are from before hydrogen was tethered to the anions in the melt. The channel's gap, which the barrier for electrons subtracts, is unchecked, as are the density, the permittivity and the bonds.", "properties": {}}, "caveats": ["By our own rule, a cell is partly crystallised if its cations' strongest Bragg peak is over half a perfect crystal's. Glassy ones have 0.15 to 0.4 of it, and some lie between.", "The hybrid's gaps of these glasses can miss those of real films by about 2 eV either way. Silica's is 9.9 eV against a measured 8.9 (Afanas'ev and Stesmans, 2000)."], "quench_ps": 14.1, "partly_crystallised": false, "density_g_cm3": 3.481, "optical_permittivity_zz": 2.992, "gap_ev": {"r2scan": 2.983, "hse06": 3.988, "dielectric_dependent_pbe0": 5.5, "dielectric_dependent_pbe0_with_vibrations": 5.307}, "cations": {"Ga": {"anions_around": 3.96, "median_bond_angstrom": 1.894}, "Si": {"anions_around": 4.0, "median_bond_angstrom": 1.646}}, "largest_force_left_ev_angstrom": 0.031, "structure_from_learned_potential": {"lattice_angstrom": [[12.012, 0.0, 0.0], [0.0, 12.012, 0.0], [0.0, 0.0, 12.012]], "sites_fractional": [["O", 0.2734, 0.6863, 0.409], ["Si", 0.1973, 0.7008, 0.7654], ["O", 0.0048, 0.4518, 0.0119], ["Ga", 0.9917, 0.2677, 0.4961], ["O", 0.2441, 0.1931, 0.8163], ["O", 0.939, 0.0043, 0.5386], ["O", 0.8851, 0.1994, 0.0346], ["O", 0.8015, 0.9138, 0.1436], ["Ga", 0.2511, 0.7105, 0.0181], ["Ga", 0.9922, 0.6878, 0.1731], ["O", 0.1008, 0.5763, 0.4967], ["O", 0.5977, 0.5963, 0.8207], ["N", 0.6124, 0.3704, 0.8414], ["N", 0.7658, 0.8432, 0.8801], ["Si", 0.3877, 0.1817, 0.4806], ["O", 0.5537, 0.9452, 0.7715], ["Si", 0.5708, 0.4893, 0.2729], ["N", 0.2572, 0.9316, 0.3104], ["Ga", 0.0795, 0.8998, 0.0774], ["Ga", 0.0351, 0.4925, 0.3881], ["Ga", 0.13, 0.8554, 0.3407], ["Si", 0.1983, 0.9628, 0.7905], ["Si", 0.6, 0.6317, 0.58], ["Si", 0.9516, 0.6772, 0.7258], ["Ga", 0.6792, 0.9733, 0.8448], ["Ga", 0.795, 0.3412, 0.3574], ["O", 0.0639, 0.2291, 0.6241], ["Ga", 0.7896, 0.7393, 0.5541], ["Si", 0.4421, 0.8913, 0.8194], ["Ga", 0.5884, 0.3729, 0.5188], ["O", 0.8333, 0.3092, 0.2165], ["N", 0.0104, 0.2045, 0.8487], ["O", 0.4326, 0.4516, 0.7557], ["N", 0.0967, 0.8047, 0.4845], ["Ga", 0.9544, 0.6004, 0.9637], ["O", 0.7392, 0.497, 0.0032], ["O", 0.6881, 0.2932, 0.0462], ["O", 0.1171, 0.1329, 0.4367], ["O", 0.5536, 0.7946, 0.1488], ["Ga", 0.4305, 0.6918, 0.3937], ["Si", 0.7148, 0.3777, 0.9442], ["O", 0.4117, 0.057, 0.4269], ["N", 0.4619, 0.8393, 0.3537], ["O", 0.7293, 0.119, 0.1698], ["Ga", 0.8461, 0.1647, 0.8718], ["Ga", 0.4008, 0.4951, 0.0849], ["Si", 0.3673, 0.9296, 0.4088], ["Si", 0.7229, 0.5991, 0.0916], ["O", 0.7331, 0.0669, 0.5334], ["Si", 0.1657, 0.2411, 0.3658], ["N", 0.6039, 0.4952, 0.6187], ["O", 0.0326, 0.8258, 0.2239], ["N", 0.0901, 0.6535, 0.0445], ["O", 0.141, 0.0228, 0.8997], ["N", 0.8738, 0.6308, 0.8327], ["O", 0.6899, 0.6492, 0.4718], ["O", 0.8479, 0.1774, 0.6895], ["O", 0.2969, 0.2433, 0.3977], ["O", 0.2598, 0.654, 0.8697], ["Si", 0.1388, 0.1322, 0.1339], ["O", 0.9537, 0.8202, 0.7344], ["Si", 0.5638, 0.4836, 0.7558], ["Ga", 0.1768, 0.1309, 0.5799], ["Si", 0.1355, 0.1607, 0.8946], ["O", 0.8773, 0.484, 0.3892], ["N", 0.0842, 0.3485, 0.4044], ["O", 0.4025, 0.7904, 0.7385], ["O", 0.2512, 0.698, 0.6294], ["Ga", 0.9726, 0.3125, 0.9618], ["O", 0.4609, 0.2016, 0.7903], ["O", 0.6601, 0.2568, 0.6241], ["O", 0.1734, 0.8318, 0.7895], ["N", 0.3392, 0.9939, 0.7948], ["O", 0.0798, 0.639, 0.7407], ["O", 0.6373, 0.6796, 0.0138], ["Si", 0.5072, 0.7341, 0.0368], ["O", 0.9067, 0.0132, 0.8143], ["N", 0.3964, 0.6487, 0.06], ["N", 0.2305, 0.8569, 0.079], ["Si", 0.7712, 0.1896, 0.5793], ["Ga", 0.6212, 0.222, 0.7737], ["O", 0.9056, 0.6595, 0.6023], ["O", 0.4898, 0.2645, 0.4878], ["Ga", 0.7474, 0.556, 0.3636], ["O", 0.9649, 0.8583, 0.9698], ["O", 0.4733, 0.8294, 0.9396], ["N", 0.8532, 0.6694, 0.0859], ["N", 0.1394, 0.2257, 0.0221], ["Si", 0.7501, 0.0012, 0.2301], ["Ga", 0.2573, 0.3185, 0.0513], ["Ga", 0.8129, 0.8158, 0.0359], ["O", 0.2601, 0.0741, 0.1283], ["Si", 0.5213, 0.8892, 0.2375], ["Ga", 0.4417, 0.345, 0.8623], ["Ga", 0.046, 0.9075, 0.5848], ["Ga", 0.99, 0.1215, 0.7102], ["N", 0.841, 0.2581, 0.4788], ["N", 0.3264, 0.1548, 0.6091], ["N", 0.6522, 0.4167, 0.3765], ["Si", 0.35, 0.1331, 0.7474], ["Ga", 0.7213, 0.684, 0.8211], ["O", 0.2412, 0.4431, 0.1424], ["N", 0.6976, 0.1209, 0.8618], ["Si", 0.2958, 0.9489, 0.1688], ["N", 0.6815, 0.5714, 0.2218], ["N", 0.4758, 0.6898, 0.5497], ["O", 0.6806, 0.7153, 0.6644], ["O", 0.0441, 0.0393, 0.1271], ["O", 0.4842, 0.5632, 0.3435], ["Ga", 0.1114, 0.5117, 0.1157], ["Si", 0.175, 0.6848, 0.4991], ["O", 0.5064, 0.4304, 0.1739], ["O", 0.142, 0.2192, 0.2351], ["O", 0.831, 0.0194, 0.3378], ["Si", 0.7829, 0.2308, 0.1212], ["O", 0.8303, 0.3382, 0.8829], ["O", 0.43, 0.9621, 0.1682], ["Si", 0.3799, 0.7687, 0.609], ["Si", 0.8228, 0.9875, 0.469], ["Si", 0.9061, 0.8852, 0.8473], ["O", 0.7898, 0.8589, 0.4725], ["N", 0.3829, 0.3677, 0.9947], ["O", 0.6295, 0.9602, 0.2714], ["O", 0.3396, 0.8767, 0.5355], ["O", 0.0434, 0.562, 0.2487], ["N", 0.1196, 0.0136, 0.6772]]}, "structure_after_r2scan": {"lattice_angstrom": [[12.004, 0.051, -0.359], [0.051, 12.065, 0.023], [-0.359, 0.023, 11.921]], "sites_fractional": [["O", 0.2659, 0.6952, 0.4042], ["Si", 0.2007, 0.7, 0.765], ["O", 0.008, 0.4485, 0.0143], ["Ga", 0.9831, 0.2702, 0.5], ["O", 0.2432, 0.1903, 0.8171], ["O", 0.9315, 0.0024, 0.5482], ["O", 0.8921, 0.2018, 0.0374], ["O", 0.7992, 0.9078, 0.1453], ["Ga", 0.2505, 0.7122, 0.0221], ["Ga", 0.9996, 0.6847, 0.1734], ["O", 0.1061, 0.5737, 0.4966], ["O", 0.6024, 0.5975, 0.8155], ["N", 0.6113, 0.3714, 0.8387], ["N", 0.7681, 0.8411, 0.8776], ["Si", 0.3824, 0.1829, 0.4846], ["O", 0.5525, 0.9453, 0.7735], ["Si", 0.5683, 0.4945, 0.2677], ["N", 0.2631, 0.934, 0.315], ["Ga", 0.0809, 0.8994, 0.0809], ["Ga", 0.034, 0.4883, 0.3891], ["Ga", 0.1426, 0.8508, 0.3432], ["Si", 0.2008, 0.9616, 0.7928], ["Si", 0.5999, 0.6313, 0.5775], ["Si", 0.952, 0.6772, 0.7234], ["Ga", 0.6828, 0.9743, 0.8439], ["Ga", 0.7878, 0.343, 0.3559], ["O", 0.0592, 0.2222, 0.6264], ["Ga", 0.7834, 0.7452, 0.551], ["Si", 0.4445, 0.8921, 0.8231], ["Ga", 0.5851, 0.3747, 0.5154], ["O", 0.835, 0.3035, 0.2222], ["N", 0.0089, 0.1998, 0.8476], ["O", 0.4339, 0.4566, 0.7435], ["N", 0.0957, 0.8045, 0.4832], ["Ga", 0.956, 0.5963, 0.9647], ["O", 0.74, 0.4982, 0.0017], ["O", 0.6934, 0.2935, 0.0422], ["O", 0.1087, 0.1261, 0.4354], ["O", 0.5568, 0.7937, 0.1592], ["Ga", 0.4271, 0.6957, 0.3908], ["Si", 0.7191, 0.3787, 0.9423], ["O", 0.4187, 0.0595, 0.4374], ["N", 0.47, 0.8434, 0.3619], ["O", 0.7347, 0.1149, 0.1584], ["Ga", 0.8489, 0.1647, 0.8663], ["Ga", 0.3978, 0.4995, 0.0782], ["Si", 0.3755, 0.9333, 0.4153], ["Si", 0.725, 0.5983, 0.092], ["O", 0.7265, 0.0707, 0.5255], ["Si", 0.1529, 0.2351, 0.367], ["N", 0.6079, 0.4956, 0.6157], ["O", 0.04, 0.8227, 0.223], ["N", 0.0952, 0.6494, 0.0484], ["O", 0.1462, 0.0212, 0.9007], ["N", 0.8773, 0.6286, 0.8282], ["O", 0.6831, 0.6512, 0.4687], ["O", 0.8439, 0.1743, 0.6904], ["O", 0.2864, 0.2347, 0.3953], ["O", 0.2614, 0.6512, 0.874], ["Si", 0.1368, 0.1339, 0.1343], ["O", 0.9523, 0.8181, 0.737], ["Si", 0.5656, 0.4855, 0.7502], ["Ga", 0.1718, 0.1278, 0.5804], ["Si", 0.1374, 0.1582, 0.8936], ["O", 0.8769, 0.483, 0.3908], ["N", 0.0769, 0.3432, 0.4099], ["O", 0.4071, 0.7884, 0.7429], ["O", 0.2541, 0.6979, 0.6298], ["Ga", 0.9779, 0.3091, 0.9621], ["O", 0.4597, 0.2039, 0.7942], ["O", 0.6546, 0.2562, 0.6232], ["O", 0.1792, 0.8306, 0.7901], ["N", 0.3409, 0.9942, 0.7984], ["O", 0.0821, 0.6417, 0.7341], ["O", 0.635, 0.6812, 0.0172], ["Si", 0.5087, 0.7361, 0.0435], ["O", 0.9063, 0.0092, 0.8144], ["N", 0.3982, 0.6531, 0.0653], ["N", 0.2313, 0.8584, 0.0825], ["Si", 0.7641, 0.191, 0.578], ["Ga", 0.6178, 0.2229, 0.7735], ["O", 0.9022, 0.6631, 0.5967], ["O", 0.4772, 0.2736, 0.4903], ["Ga", 0.746, 0.5568, 0.368], ["O", 0.9664, 0.8536, 0.9735], ["O", 0.4755, 0.8341, 0.9467], ["N", 0.8563, 0.666, 0.086], ["N", 0.1444, 0.2258, 0.0211], ["Si", 0.7522, 0.0004, 0.2264], ["Ga", 0.2627, 0.3192, 0.0472], ["Ga", 0.8152, 0.8124, 0.0364], ["O", 0.2596, 0.0778, 0.1392], ["Si", 0.5255, 0.8903, 0.244], ["Ga", 0.4416, 0.3525, 0.8548], ["Ga", 0.046, 0.9056, 0.5818], ["Ga", 0.9859, 0.1122, 0.7067], ["N", 0.832, 0.2626, 0.4828], ["N", 0.3222, 0.155, 0.611], ["N", 0.6478, 0.42, 0.3757], ["Si", 0.3487, 0.1331, 0.7509], ["Ga", 0.7254, 0.6845, 0.8163], ["O", 0.2505, 0.4393, 0.144], ["N", 0.7005, 0.1209, 0.8601], ["Si", 0.2969, 0.9508, 0.1741], ["N", 0.6827, 0.5694, 0.2204], ["N", 0.4717, 0.6857, 0.5499], ["O", 0.6807, 0.7184, 0.6611], ["O", 0.0448, 0.0395, 0.1207], ["O", 0.4817, 0.5721, 0.3314], ["Ga", 0.1181, 0.5077, 0.1201], ["Si", 0.174, 0.6848, 0.4986], ["O", 0.5054, 0.4298, 0.1676], ["O", 0.1242, 0.2203, 0.2341], ["O", 0.8348, 0.022, 0.3379], ["Si", 0.7898, 0.2282, 0.1194], ["O", 0.8315, 0.3391, 0.8815], ["O", 0.4307, 0.9622, 0.1722], ["Si", 0.3822, 0.7667, 0.6118], ["Si", 0.8165, 0.9904, 0.4678], ["Si", 0.9061, 0.8818, 0.8479], ["O", 0.7794, 0.8636, 0.4678], ["N", 0.3686, 0.3833, 0.9753], ["O", 0.6333, 0.9659, 0.2714], ["O", 0.3448, 0.8773, 0.5388], ["O", 0.0488, 0.5564, 0.2501], ["N", 0.119, 0.0107, 0.6774]]}, "run_times": ["r²SCAN and HSE06 on the channel in our DFT code, 2 runs (3 to 12 atoms): 8 to 30 s each on 16 vCPUs (AMD EPYC, Intel Xeon).", "melt, quench and vibrations of the glass with PET-MAD, 6 runs (126 atoms): 2,041 to 3,072 s each on 4 vCPUs (AMD EPYC).", "r²SCAN relaxation of the glass in our DFT code, 6 runs (126 atoms): 145 to 223 s each on 16 vCPUs (AMD EPYC).", "levels of the glass in our DFT code, once with HSE06 and twice with dielectric-dependent PBE0, 6 runs (126 atoms): 369 to 1,123 s each on 16 vCPUs (AMD EPYC, Intel Xeon).", "melt and quench of the film with PET-MAD, 16 runs (148 atoms): 1,185 to 3,159 s each on 4 vCPUs (AMD EPYC, Intel Xeon).", "relaxation of the sheet on the film with PET-MAD and D3, 16 runs (184 atoms): 229 to 668 s each on 4 vCPUs (AMD EPYC, Intel Xeon).", "r²SCAN+rVV10 relaxation of the stack in our DFT code, 16 runs (184 atoms): 61 to 153 s each on 16 vCPUs (AMD EPYC)."]}